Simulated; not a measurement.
{"formula": "Cs3Au2Br7", "space_group": "I4/mmm", "property": "band gap", "method": {"name": "HSE06, without phonons or spin–orbit coupling, but for the values that name the coupling", "program": "dft", "known_error": "In our tests HSE06 closed several narrow gaps, of up to 0.3 eV, and an optical one of 0.75 eV. A zero can also be false where the real crystal has a lower symmetry."}, "notes": ["The calculation keeps the crystal's symmetry, so it could miss a gap that needs orbitals or charges to order, or atoms to pair."], "caution": "The crystal's structure or ground state is in some doubt; see the notes after the results.", "values": {"band_gap_eV": 0.0, "band_gap_with_spin_orbit_eV": 0.0}, "structure": {"cell": {"a": 5.402, "c": 27.849}, "sites": [["Cs", "2a", 0, 0, 0], ["Cs", "4e", 0, 0, 0.1799], ["Au", "4e", 0, 0, 0.4049], ["Br", "2b", 0, 0, 0.5], ["Br", "4e", 0, 0, 0.3086], ["Br", "8g", 0, 0.5, 0.0918]], "relaxed_in": "r²SCAN+rVV10", "starting_structure": "a guess, made by putting other elements into a known structure and scaling its cell"}, "ground_state": {"method": "r²SCAN+rVV10", "program": "dft", "energy_above_hull_meV_per_atom": 36, "band_gap_eV": 0.0, "band_gap_with_spin_orbit_eV": 0.0, "magnetic_order": "none"}, "notes_on_the_results": {"notes": ["When HSE06 is made self-consistent with spin–orbit coupling, there is still no gap.", "The remaining notes are on the crystal's structure and ground state.", "In our runs, under 1% of the halogen-rich crystals that began from a measured structure were metals without moments. So the real crystal may distort, split its valences or take moments, and have a gap, though HSE06 seldom opened one in such a metal's own structure."]}, "run_times": {"this_property": ["HSE06 single point with band energies (12 atoms, 49 k-points, bands at 3 k-points): 40 s on 16 vCPUs (Intel Xeon).", "r²SCAN+SOC single point with band energies (12 atoms, 72 k-points, with a search for the band edges over many further k-points): 8 s on 16 vCPUs (AMD EPYC).", "HSE06+SOC single point with band energies (12 atoms, 49 k-points, bands at 2 k-points): 74 s on 32 vCPUs (AMD EPYC).", "r²SCAN single point, 2 runs (12 atoms): 4 s (25 k-points) and 9 s (243 k-points) on 4 vCPUs (AMD EPYC).", "r²SCAN single point with band energies (12 atoms, 100 k-points, bands at 65 k-points): 15 s on 16 vCPUs (Intel Xeon).", "Together these used 57 vCPU-minutes."]}}